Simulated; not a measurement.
{"formula": "La4MnGa12", "space_group": "Im-3m", "property": "electric field gradients and quadrupole couplings", "method": {"name": "r²SCAN", "program": "dft", "known_error": "In our tests on 74 crystals, none a known magnet or with a U, 83 quadrupole couplings lay typically 10% from the measured ones, but small ones can be far off, and in four salts with nearly degenerate d orbitals Fe's Mössbauer splittings were mostly 1.6 to 3 times too large."}, "notes": ["The gradients are for atoms at rest. Vzz is the tensor's principal value of largest size. A coupling is the size of eQVzz/h, for the isotope's tabulated quadrupole moment Q (Stone, IAEA, INDC(NDS)-0833, 2021). A site's number counts its element's sites in the structure's order.", "The remaining notes are on the crystal's structure and ground state.", "r²SCAN can give a metal moments that are too large, or that the real one lacks, and can choose the wrong order."], "caution": "Some of these results are doubtful; see the notes after them.", "values": {"sites": {"La": {"Vzz_1e21_V_per_m2": 5.24, "asymmetry": 0.04, "isotope": "139La", "quadrupole_coupling_size_MHz": 26.1, "highest_NQR_line_MHz": 5.6}, "Mn": {"Vzz_1e21_V_per_m2": null}, "Ga1": {"Vzz_1e21_V_per_m2": 5.57, "asymmetry": 0.01, "Vzz_axis": "along ⟨100⟩", "isotope": "69Ga", "quadrupole_coupling_size_MHz": 23.0, "highest_NQR_line_MHz": 11.5}, "Ga2": {"Vzz_1e21_V_per_m2": 1.05, "asymmetry": 0.03, "Vzz_axis": "along ⟨100⟩ (towards a neighbouring Mn)", "isotope": "69Ga", "quadrupole_coupling_size_MHz": 4.32, "highest_NQR_line_MHz": 2.16}}}, "structure": {"cell": {"a": 8.936}, "sites": [["La", "8c", 0.25, 0.25, 0.25], ["Mn", "2a", 0, 0, 0], ["Ga", "12d", 0.25, 0, 0.5], ["Ga", "12e", 0.3055, 0, 0]], "relaxed_in": "r²SCAN", "starting_structure": "a guess, made by putting other elements into a known structure and scaling its cell"}, "ground_state": {"method": "r²SCAN", "program": "dft", "energy_above_hull_meV_per_atom": 101, "magnetic_order": "antiferromagnetic"}, "notes_on_the_results": {"notes": ["In 10²¹ V/m², Vzz comes out as +0.23 (asymmetry 0.90) at Mn. That isn't given as a value, since it changes much with the k-points.", "At Ga2, a coarser mesh of k-points changes the gradient by 7%.", "By Löwdin's projections, Ga1's p orbital along the axis of Vzz holds 0.57 electrons, and the two across it 0.70 each on average; Ga2's p orbital along the axis of Vzz holds 0.71 electrons, and the two across it 0.69 each on average. These counts move charge from anions to cations, so they compare only between sites with like neighbours, and to about 0.03 electron. In our tests an imbalance of under 0.2 electron followed the gradient poorly.", "At La, a coarser mesh of k-points may change the gradient by up to a quarter, or by 0.04 × 10²¹ V/m² where it is small.", "The gradients are those of the magnetic state, whose order, uneven filling of the orbitals or slight distortion can give a site a gradient or an asymmetry that the structure's symmetry forbids. Where it makes a site's atoms differ, the largest is given. Vzz runs from +5.37 to +5.57 at Ga1 and from +0.83 to +1.05 at Ga2. An NQR line leaves out the hyperfine field of that order, which would split it.", "Where the asymmetry is near 1, Vzz's sign and axis say little.", "The remaining notes are on the crystal's structure and ground state.", "A non-collinear magnetic order, of which none was calculated, is likely to be lower."]}, "run_times": {"this_property": ["r²SCAN single point with electric field gradients, 2 runs (34 atoms, spin-polarised): 53 s (96 k-points) and 63 s (144 k-points) on 16 vCPUs (AMD EPYC).", "r²SCAN single point (34 atoms, 144 k-points, spin-polarised): 97 s on 16 vCPUs (AMD EPYC).", "Together these used 57 vCPU-minutes."]}}